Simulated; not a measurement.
{"series": "H, at the vacancy that O122 leaves in a stack of amorphous Al₂O₃ on amorphous InGa₃Zn₂O₈, and in stacks made from the same glass, by the channel's share of In among In and Ga", "what_changes": "the channel's share of In among In and Ga, and with it the glass's own bonds and built-in field, as it rearranged when its cations were replaced. So a change between members is partly an accident of this small cell, and needn't have the sign of the mean over a film", "about": "These values are gathered from the members' own records, and the series may have further members that aren't given here. A pair of members is compared in the methods that have both. The methods disagree on it if two put it in opposite orders, each by more than any stated margin, and it's otherwise too close to tell if one is within that margin. Signs are counted likewise. A percentage is null where the mean size is within the margin. Agreement between methods doesn't show that they're right.", "quantities": [{"quantity": "the binding energy against the free atoms or radicals, in eV, with the Fermi level at mid-gap in the material that each member names"}, {"quantity": "the energy that passivation takes up, in eV, with atoms exchanged with their elements and the Fermi level at mid-gap in the material that each member names"}, {"quantity": "the level +3/+1 with the passivant, in eV over the valence edge of the material that each member names", "methods_and_checks": [{"for": ["25%: a vacancy of O, with amorphous InGa₃Zn₂O₈", "75%: a vacancy of O, with amorphous In₃GaZn₂O₈"], "about": "Plane-wave PAW DFT, with waves that fade out about a cutoff of 510 eV and end at 561, the one k-point (¼, ¼, ¼) and 0.01 eV of Gaussian smearing. The meta-GGA r²SCAN and the screened hybrid HSE06 each relaxed all the atoms, at a fixed lattice. The learned potential PET-MAD proposed the forms. Each defect is in its lowest held charge, and a group such as OH is whole unless a note says otherwise. A layer's band edges are calculated apart, in the same functional on a k-mesh, and lined up by the potential at its inner atoms. They are the bulk material's, and lack a thin layer's confinement, though a monolayer's are those of the lone sheet. A crystal's have r²SCAN's shift from spin–orbit coupling, which nothing else has, and a glass's lie in the tails of its bands. Against 10 measured activation energies of H₂'s reaction with dangling bonds and of the H's loss, with zero-point terms, HSE06 was 0.35 eV off on average (16% of their size). That missed our marks, but beat predicting no change between like cases. The others' mean misses were: HISS 0.36 eV (17%), r²SCAN 0.39 eV (18%). At the Si and Ge of a channel, its barriers counted from H₂ in the gas were on average 0.33 eV too low (21%), and its energies to free an H atom 0.48 eV too high (18%). Some of the measured barriers count from H₂ dissolved in the oxide, which could move that first error by 0.1 eV (6%) either way. Those are all in Si, SiGe, SiC or SiO₂, and no other material's, passivant's or step's energy was checked. r²SCAN's anharmonic X–H stretches were on average 2.6% from 12 measured ones, some of them on free surfaces. That failed our check, as it did no better between like cases than predicting no change. Against 10 measured levels of dangling bonds at Si and SiC under SiO₂, HSE06 was 0.58 eV off on average (28% of the gap). That failed our check, as it did no better between like cases than predicting no change. On Si its +1/0 levels were on average 0.31 eV too low (28%), and its 0/−1 levels 0.13 eV too high (12%). On SiC those of a C adatom over a second-layer C, which may not be the measured centre, were 2.01 eV too high (62%). Against 46 measured levels of main-group defects in bulk crystals, placed in the middle of such stacks' channels, HSE06 gave a value for 43, and was 0.13 eV off on average (7% of the gap). That missed our marks, but beat predicting no change between like cases. Against 24 measured levels of transition metals placed likewise, HSE06 was 0.18 eV off on average (13% of the gap). That passed our check. Against 9 measured levels in insulators, which are less surely assigned, HSE06 gave a value for 7, and was 0.54 eV off on average (8% of the insulator's calculated gap), mostly too low. That missed our marks, but beat predicting no change between like cases. Against 36 measured valence offsets at insulators, HSE06 was 0.73 eV off on average (36% of their size), mostly too low. That missed our marks, but beat predicting no change between like cases. HSE06's isotropic hyperfine couplings were a median of 22% from 9 measured ones. That missed our marks, but beat predicting no change between like cases."}, {"for": ["50%: a vacancy of O, with amorphous InGaZnO₄"], "about": "Plane-wave PAW DFT, with waves that fade out about a cutoff of 510 eV and end at 561, the one k-point (¼, ¼, ¼) and 0.01 eV of Gaussian smearing. The meta-GGA r²SCAN and the screened hybrid HSE06 each relaxed all the atoms, at a fixed lattice. The learned potential PET-MAD proposed the forms. Each defect is in its lowest held charge, and a group such as OH is whole unless a note says otherwise. A layer's band edges are calculated apart, in the same functional on a k-mesh, and lined up by the potential at its inner atoms. They are the bulk material's, and lack a thin layer's confinement, though a monolayer's are those of the lone sheet. A crystal's have r²SCAN's shift from spin–orbit coupling, which nothing else has, and a glass's lie in the tails of its bands. Against 10 measured activation energies of H₂'s reaction with dangling bonds and of the H's loss, with zero-point terms, HSE06 was 0.35 eV off on average (16% of their size). That missed our marks, but beat predicting no change between like cases. The others' mean misses were: HISS 0.36 eV (17%), r²SCAN 0.39 eV (18%). At the Si and Ge of a channel, its barriers counted from H₂ in the gas were on average 0.33 eV too low (21%), and its energies to free an H atom 0.48 eV too high (18%). Some of the measured barriers count from H₂ dissolved in the oxide, which could move that first error by 0.1 eV (6%) either way. Those are all in Si, SiGe, SiC or SiO₂, and no other material's, passivant's or step's energy was checked. r²SCAN's anharmonic X–H stretches were on average 2.6% from 12 measured ones, some of them on free surfaces. That failed our check, as it did no better between like cases than predicting no change. Against 10 measured levels of dangling bonds at Si and SiC under SiO₂, HSE06 was 0.58 eV off on average (28% of the gap). That failed our check, as it did no better between like cases than predicting no change. On Si its +1/0 levels were on average 0.31 eV too low (28%), and its 0/−1 levels 0.13 eV too high (12%). On SiC those of a C adatom over a second-layer C, which may not be the measured centre, were 2.01 eV too high (62%). Against 46 measured levels of main-group defects in bulk crystals, placed in the middle of such stacks' channels, HSE06 gave a value for 43, and was 0.13 eV off on average (7% of the gap). That missed our marks, but beat predicting no change between like cases. Against 24 measured levels of transition metals placed likewise, HSE06 was 0.18 eV off on average (13% of the gap). That passed our check. Against 9 measured levels in insulators, which are less surely assigned, HSE06 gave a value for 7, and was 0.54 eV off on average (8% of the insulator's calculated gap), mostly too low. That missed our marks, but beat predicting no change between like cases. Against 36 measured valence offsets at insulators, HSE06 was 0.73 eV off on average (36% of their size), mostly too low. That missed our marks, but beat predicting no change between like cases. HSE06's isotropic hyperfine couplings were a median of 22% from 9 measured ones. That missed our marks, but beat predicting no change between like cases. For amorphous Al₂O₃ on amorphous InGaZnO₄, the HSE06 barrier for holes from amorphous InGaZnO₄ into amorphous Al₂O₃, as a mean over its interfaces, is 1.21 eV (127%) under one laboratory's measurement, and has the opposite sign, so which side's band edge is the higher is probably wrong here."}], "members": [{"member": "25%: a vacancy of O, with amorphous InGa₃Zn₂O₈", "note": "In HSE06's charge +3 the passivant has left the vacancy's neighbours, and bonds only to O199. The vacancy has itself moved or spread, so that charge's energies and levels include a rearrangement. This site's other passivants may count from the higher form, so their energies needn't compare with these. Bare: In HSE06's charge +2 the form given has rebonded, so that the defect left the site at which it was made, or spread into the glass. A level to a charge that stayed includes that rearrangement, which needn't be undone when the carrier returns. With the passivant: In HSE06 these atoms have left their sites in the clean stack, by up to 2.8 Å: in charge +3, Zn44, Al178 and O199; in charge +1, Al178. The energies and levels of such a charge include that rearrangement. With the passivant: In HSE06's charge +3 the stack has rebonded well beyond the defect, and an atom over 5 Å away has moved by over 1 Å. Its energy and levels include that rearrangement.", "HSE06": 3.23, "HISS": 3.95, "TASK": 2.08, "r²SCAN": 2.19}, {"member": "50%: a vacancy of O, with amorphous InGaZnO₄", "note": "In HSE06's charge +3 the passivant has left the vacancy's neighbours, and bonds only to O199. The vacancy has itself moved or spread, so that charge's energies and levels include a rearrangement. In HSE06's charge +2 the passivant has left the vacancy's neighbours, and bonds only to O199. That charge's energies and levels are those of the open vacancy with the passivant beside it. This site's other passivants may count from the higher form, so their energies needn't compare with these. Bare: In HSE06's charge +2 the form given has rebonded, so that the defect left the site at which it was made, or spread into the glass. A level to a charge that stayed includes that rearrangement, which needn't be undone when the carrier returns. With the passivant: In HSE06 these atoms have left their sites in the clean stack, by up to 2.0 Å: in charge +3, O225. The energies and levels of such a charge include that rearrangement.", "HSE06": 3.24, "HISS": 3.82, "TASK": 2.23, "r²SCAN": 2.27}, {"member": "75%: a vacancy of O, with amorphous In₃GaZn₂O₈", "note": "In HSE06's charge +3 the passivant has left the vacancy's neighbours, and bonds only to O199. The vacancy has itself moved or spread, so that charge's energies and levels include a rearrangement. In HSE06's charge +2 the passivant has left the vacancy's neighbours, and bonds only to O205. That charge's energies and levels are those of the open vacancy with the passivant beside it. In HSE06's charge +1 the passivated vacancy has moved or spread, by the test that the bare one has. Such a charge's energies and levels include that rearrangement. This site's other passivants may count from the higher form, so their energies needn't compare with these. Bare: In HSE06's charge +2 the form given has rebonded, so that the defect left the site at which it was made, or spread into the glass. A level to a charge that stayed includes that rearrangement, which needn't be undone when the carrier returns. Bare: In r²SCAN charge +2 lies 0.25 eV lower, by its relaxation alone, once the defect has moved in another way, which isn't counted here. With the passivant: In HSE06 these atoms have left their sites in the clean stack, by up to 2.4 Å: in charge +3, O216; in charge +1, H271 and O199. The energies and levels of such a charge include that rearrangement. With the passivant: In charge +1 the atoms ended in different forms in HSE06 and r²SCAN, so part of their difference is one of structure.", "HSE06": 3.01, "HISS": 3.43, "TASK": 2.33, "r²SCAN": 2.05}], "agreement": {"margin": 0.05, "HISS against HSE06": {"on_each_member's_sign": {"agree": 3, "disagree": 0}, "on_each_pair's_order": {"agree": 2, "disagree": 0, "too_close_to_tell": 1}, "mean_difference": 0.573, "mean_absolute_difference_as_percent_of_the_mean_size": 18.1, "mean_absolute_difference_in_changes_between_members_as_percent_of_their_mean_size": 130.4}, "TASK against HSE06": {"on_each_member's_sign": {"agree": 3, "disagree": 0}, "on_each_pair's_order": {"agree": 0, "disagree": 2, "too_close_to_tell": 1}, "mean_difference": -0.947, "mean_absolute_difference_as_percent_of_the_mean_size": 30.0, "mean_absolute_difference_in_changes_between_members_as_percent_of_their_mean_size": 204.3}, "r²SCAN against HSE06": {"on_each_member's_sign": {"agree": 3, "disagree": 0}, "on_each_pair's_order": {"agree": 2, "disagree": 0, "too_close_to_tell": 1}, "mean_difference": -0.99, "mean_absolute_difference_as_percent_of_the_mean_size": 31.3, "mean_absolute_difference_in_changes_between_members_as_percent_of_their_mean_size": 34.8}}}, {"quantity": "the level +3/+2 with the passivant, in eV over the valence edge of the material that each member names", "methods_and_checks": [{"for": ["50%: a vacancy of O, with amorphous InGaZnO₄"], "about": "Plane-wave PAW DFT, with waves that fade out about a cutoff of 510 eV and end at 561, the one k-point (¼, ¼, ¼) and 0.01 eV of Gaussian smearing. The meta-GGA r²SCAN and the screened hybrid HSE06 each relaxed all the atoms, at a fixed lattice. The learned potential PET-MAD proposed the forms. Each defect is in its lowest held charge, and a group such as OH is whole unless a note says otherwise. A layer's band edges are calculated apart, in the same functional on a k-mesh, and lined up by the potential at its inner atoms. They are the bulk material's, and lack a thin layer's confinement, though a monolayer's are those of the lone sheet. A crystal's have r²SCAN's shift from spin–orbit coupling, which nothing else has, and a glass's lie in the tails of its bands. Against 10 measured activation energies of H₂'s reaction with dangling bonds and of the H's loss, with zero-point terms, HSE06 was 0.35 eV off on average (16% of their size). That missed our marks, but beat predicting no change between like cases. The others' mean misses were: HISS 0.36 eV (17%), r²SCAN 0.39 eV (18%). At the Si and Ge of a channel, its barriers counted from H₂ in the gas were on average 0.33 eV too low (21%), and its energies to free an H atom 0.48 eV too high (18%). Some of the measured barriers count from H₂ dissolved in the oxide, which could move that first error by 0.1 eV (6%) either way. Those are all in Si, SiGe, SiC or SiO₂, and no other material's, passivant's or step's energy was checked. r²SCAN's anharmonic X–H stretches were on average 2.6% from 12 measured ones, some of them on free surfaces. That failed our check, as it did no better between like cases than predicting no change. Against 10 measured levels of dangling bonds at Si and SiC under SiO₂, HSE06 was 0.58 eV off on average (28% of the gap). That failed our check, as it did no better between like cases than predicting no change. On Si its +1/0 levels were on average 0.31 eV too low (28%), and its 0/−1 levels 0.13 eV too high (12%). On SiC those of a C adatom over a second-layer C, which may not be the measured centre, were 2.01 eV too high (62%). Against 46 measured levels of main-group defects in bulk crystals, placed in the middle of such stacks' channels, HSE06 gave a value for 43, and was 0.13 eV off on average (7% of the gap). That missed our marks, but beat predicting no change between like cases. Against 24 measured levels of transition metals placed likewise, HSE06 was 0.18 eV off on average (13% of the gap). That passed our check. Against 9 measured levels in insulators, which are less surely assigned, HSE06 gave a value for 7, and was 0.54 eV off on average (8% of the insulator's calculated gap), mostly too low. That missed our marks, but beat predicting no change between like cases. Against 36 measured valence offsets at insulators, HSE06 was 0.73 eV off on average (36% of their size), mostly too low. That missed our marks, but beat predicting no change between like cases. HSE06's isotropic hyperfine couplings were a median of 22% from 9 measured ones. That missed our marks, but beat predicting no change between like cases. For amorphous Al₂O₃ on amorphous InGaZnO₄, the HSE06 barrier for holes from amorphous InGaZnO₄ into amorphous Al₂O₃, as a mean over its interfaces, is 1.21 eV (127%) under one laboratory's measurement, and has the opposite sign, so which side's band edge is the higher is probably wrong here."}, {"for": ["75%: a vacancy of O, with amorphous In₃GaZn₂O₈"], "about": "Plane-wave PAW DFT, with waves that fade out about a cutoff of 510 eV and end at 561, the one k-point (¼, ¼, ¼) and 0.01 eV of Gaussian smearing. The meta-GGA r²SCAN and the screened hybrid HSE06 each relaxed all the atoms, at a fixed lattice. The learned potential PET-MAD proposed the forms. Each defect is in its lowest held charge, and a group such as OH is whole unless a note says otherwise. A layer's band edges are calculated apart, in the same functional on a k-mesh, and lined up by the potential at its inner atoms. They are the bulk material's, and lack a thin layer's confinement, though a monolayer's are those of the lone sheet. A crystal's have r²SCAN's shift from spin–orbit coupling, which nothing else has, and a glass's lie in the tails of its bands. Against 10 measured activation energies of H₂'s reaction with dangling bonds and of the H's loss, with zero-point terms, HSE06 was 0.35 eV off on average (16% of their size). That missed our marks, but beat predicting no change between like cases. The others' mean misses were: HISS 0.36 eV (17%), r²SCAN 0.39 eV (18%). At the Si and Ge of a channel, its barriers counted from H₂ in the gas were on average 0.33 eV too low (21%), and its energies to free an H atom 0.48 eV too high (18%). Some of the measured barriers count from H₂ dissolved in the oxide, which could move that first error by 0.1 eV (6%) either way. Those are all in Si, SiGe, SiC or SiO₂, and no other material's, passivant's or step's energy was checked. r²SCAN's anharmonic X–H stretches were on average 2.6% from 12 measured ones, some of them on free surfaces. That failed our check, as it did no better between like cases than predicting no change. Against 10 measured levels of dangling bonds at Si and SiC under SiO₂, HSE06 was 0.58 eV off on average (28% of the gap). That failed our check, as it did no better between like cases than predicting no change. On Si its +1/0 levels were on average 0.31 eV too low (28%), and its 0/−1 levels 0.13 eV too high (12%). On SiC those of a C adatom over a second-layer C, which may not be the measured centre, were 2.01 eV too high (62%). Against 46 measured levels of main-group defects in bulk crystals, placed in the middle of such stacks' channels, HSE06 gave a value for 43, and was 0.13 eV off on average (7% of the gap). That missed our marks, but beat predicting no change between like cases. Against 24 measured levels of transition metals placed likewise, HSE06 was 0.18 eV off on average (13% of the gap). That passed our check. Against 9 measured levels in insulators, which are less surely assigned, HSE06 gave a value for 7, and was 0.54 eV off on average (8% of the insulator's calculated gap), mostly too low. That missed our marks, but beat predicting no change between like cases. Against 36 measured valence offsets at insulators, HSE06 was 0.73 eV off on average (36% of their size), mostly too low. That missed our marks, but beat predicting no change between like cases. HSE06's isotropic hyperfine couplings were a median of 22% from 9 measured ones. That missed our marks, but beat predicting no change between like cases."}], "members": [{"member": "50%: a vacancy of O, with amorphous InGaZnO₄", "note": "In HSE06 these two charges are never the lowest together. In HSE06's charge +3 the passivant has left the vacancy's neighbours, and bonds only to O199. The vacancy has itself moved or spread, so that charge's energies and levels include a rearrangement. In HSE06's charge +2 the passivant has left the vacancy's neighbours, and bonds only to O199. That charge's energies and levels are those of the open vacancy with the passivant beside it. This site's other passivants may count from the higher form, so their energies needn't compare with these. Bare: In HSE06's charge +2 the form given has rebonded, so that the defect left the site at which it was made, or spread into the glass. A level to a charge that stayed includes that rearrangement, which needn't be undone when the carrier returns. With the passivant: In HSE06 these atoms have left their sites in the clean stack, by up to 2.0 Å: in charge +3, O225. The energies and levels of such a charge include that rearrangement.", "HSE06": 4.61, "HISS": 5.28, "TASK": 4.13, "r²SCAN": 3.72}, {"member": "75%: a vacancy of O, with amorphous In₃GaZn₂O₈", "note": "In HSE06 these two charges are never the lowest together. In HSE06's charge +3 the passivant has left the vacancy's neighbours, and bonds only to O199. The vacancy has itself moved or spread, so that charge's energies and levels include a rearrangement. In HSE06's charge +2 the passivant has left the vacancy's neighbours, and bonds only to O205. That charge's energies and levels are those of the open vacancy with the passivant beside it. In HSE06's charge +1 the passivated vacancy has moved or spread, by the test that the bare one has. Such a charge's energies and levels include that rearrangement. This site's other passivants may count from the higher form, so their energies needn't compare with these. Bare: In HSE06's charge +2 the form given has rebonded, so that the defect left the site at which it was made, or spread into the glass. A level to a charge that stayed includes that rearrangement, which needn't be undone when the carrier returns. Bare: In r²SCAN charge +2 lies 0.25 eV lower, by its relaxation alone, once the defect has moved in another way, which isn't counted here. With the passivant: In HSE06 these atoms have left their sites in the clean stack, by up to 2.4 Å: in charge +3, O216; in charge +1, H271 and O199. The energies and levels of such a charge include that rearrangement. With the passivant: In charge +1 the atoms ended in different forms in HSE06 and r²SCAN, so part of their difference is one of structure.", "HSE06": 4.64, "HISS": 5.27, "TASK": 4.03, "r²SCAN": 3.68}], "agreement": {"margin": 0.05, "HISS against HSE06": {"on_each_member's_sign": {"agree": 2, "disagree": 0}, "on_each_pair's_order": {"agree": 0, "disagree": 0, "too_close_to_tell": 1}, "mean_difference": 0.65, "mean_absolute_difference_as_percent_of_the_mean_size": 14.1, "mean_absolute_difference_in_changes_between_members_as_percent_of_their_mean_size": null}, "TASK against HSE06": {"on_each_member's_sign": {"agree": 2, "disagree": 0}, "on_each_pair's_order": {"agree": 0, "disagree": 0, "too_close_to_tell": 1}, "mean_difference": -0.545, "mean_absolute_difference_as_percent_of_the_mean_size": 11.8, "mean_absolute_difference_in_changes_between_members_as_percent_of_their_mean_size": null}, "r²SCAN against HSE06": {"on_each_member's_sign": {"agree": 2, "disagree": 0}, "on_each_pair's_order": {"agree": 0, "disagree": 0, "too_close_to_tell": 1}, "mean_difference": -0.925, "mean_absolute_difference_as_percent_of_the_mean_size": 20.0, "mean_absolute_difference_in_changes_between_members_as_percent_of_their_mean_size": null}}}, {"quantity": "the level +2/+1 with the passivant, in eV over the valence edge of the material that each member names", "methods_and_checks": [{"for": ["50%: a vacancy of O, with amorphous InGaZnO₄"], "about": "Plane-wave PAW DFT, with waves that fade out about a cutoff of 510 eV and end at 561, the one k-point (¼, ¼, ¼) and 0.01 eV of Gaussian smearing. The meta-GGA r²SCAN and the screened hybrid HSE06 each relaxed all the atoms, at a fixed lattice. The learned potential PET-MAD proposed the forms. Each defect is in its lowest held charge, and a group such as OH is whole unless a note says otherwise. A layer's band edges are calculated apart, in the same functional on a k-mesh, and lined up by the potential at its inner atoms. They are the bulk material's, and lack a thin layer's confinement, though a monolayer's are those of the lone sheet. A crystal's have r²SCAN's shift from spin–orbit coupling, which nothing else has, and a glass's lie in the tails of its bands. Against 10 measured activation energies of H₂'s reaction with dangling bonds and of the H's loss, with zero-point terms, HSE06 was 0.35 eV off on average (16% of their size). That missed our marks, but beat predicting no change between like cases. The others' mean misses were: HISS 0.36 eV (17%), r²SCAN 0.39 eV (18%). At the Si and Ge of a channel, its barriers counted from H₂ in the gas were on average 0.33 eV too low (21%), and its energies to free an H atom 0.48 eV too high (18%). Some of the measured barriers count from H₂ dissolved in the oxide, which could move that first error by 0.1 eV (6%) either way. Those are all in Si, SiGe, SiC or SiO₂, and no other material's, passivant's or step's energy was checked. r²SCAN's anharmonic X–H stretches were on average 2.6% from 12 measured ones, some of them on free surfaces. That failed our check, as it did no better between like cases than predicting no change. Against 10 measured levels of dangling bonds at Si and SiC under SiO₂, HSE06 was 0.58 eV off on average (28% of the gap). That failed our check, as it did no better between like cases than predicting no change. On Si its +1/0 levels were on average 0.31 eV too low (28%), and its 0/−1 levels 0.13 eV too high (12%). On SiC those of a C adatom over a second-layer C, which may not be the measured centre, were 2.01 eV too high (62%). Against 46 measured levels of main-group defects in bulk crystals, placed in the middle of such stacks' channels, HSE06 gave a value for 43, and was 0.13 eV off on average (7% of the gap). That missed our marks, but beat predicting no change between like cases. Against 24 measured levels of transition metals placed likewise, HSE06 was 0.18 eV off on average (13% of the gap). That passed our check. Against 9 measured levels in insulators, which are less surely assigned, HSE06 gave a value for 7, and was 0.54 eV off on average (8% of the insulator's calculated gap), mostly too low. That missed our marks, but beat predicting no change between like cases. Against 36 measured valence offsets at insulators, HSE06 was 0.73 eV off on average (36% of their size), mostly too low. That missed our marks, but beat predicting no change between like cases. HSE06's isotropic hyperfine couplings were a median of 22% from 9 measured ones. That missed our marks, but beat predicting no change between like cases. For amorphous Al₂O₃ on amorphous InGaZnO₄, the HSE06 barrier for holes from amorphous InGaZnO₄ into amorphous Al₂O₃, as a mean over its interfaces, is 1.21 eV (127%) under one laboratory's measurement, and has the opposite sign, so which side's band edge is the higher is probably wrong here."}, {"for": ["75%: a vacancy of O, with amorphous In₃GaZn₂O₈"], "about": "Plane-wave PAW DFT, with waves that fade out about a cutoff of 510 eV and end at 561, the one k-point (¼, ¼, ¼) and 0.01 eV of Gaussian smearing. The meta-GGA r²SCAN and the screened hybrid HSE06 each relaxed all the atoms, at a fixed lattice. The learned potential PET-MAD proposed the forms. Each defect is in its lowest held charge, and a group such as OH is whole unless a note says otherwise. A layer's band edges are calculated apart, in the same functional on a k-mesh, and lined up by the potential at its inner atoms. They are the bulk material's, and lack a thin layer's confinement, though a monolayer's are those of the lone sheet. A crystal's have r²SCAN's shift from spin–orbit coupling, which nothing else has, and a glass's lie in the tails of its bands. Against 10 measured activation energies of H₂'s reaction with dangling bonds and of the H's loss, with zero-point terms, HSE06 was 0.35 eV off on average (16% of their size). That missed our marks, but beat predicting no change between like cases. The others' mean misses were: HISS 0.36 eV (17%), r²SCAN 0.39 eV (18%). At the Si and Ge of a channel, its barriers counted from H₂ in the gas were on average 0.33 eV too low (21%), and its energies to free an H atom 0.48 eV too high (18%). Some of the measured barriers count from H₂ dissolved in the oxide, which could move that first error by 0.1 eV (6%) either way. Those are all in Si, SiGe, SiC or SiO₂, and no other material's, passivant's or step's energy was checked. r²SCAN's anharmonic X–H stretches were on average 2.6% from 12 measured ones, some of them on free surfaces. That failed our check, as it did no better between like cases than predicting no change. Against 10 measured levels of dangling bonds at Si and SiC under SiO₂, HSE06 was 0.58 eV off on average (28% of the gap). That failed our check, as it did no better between like cases than predicting no change. On Si its +1/0 levels were on average 0.31 eV too low (28%), and its 0/−1 levels 0.13 eV too high (12%). On SiC those of a C adatom over a second-layer C, which may not be the measured centre, were 2.01 eV too high (62%). Against 46 measured levels of main-group defects in bulk crystals, placed in the middle of such stacks' channels, HSE06 gave a value for 43, and was 0.13 eV off on average (7% of the gap). That missed our marks, but beat predicting no change between like cases. Against 24 measured levels of transition metals placed likewise, HSE06 was 0.18 eV off on average (13% of the gap). That passed our check. Against 9 measured levels in insulators, which are less surely assigned, HSE06 gave a value for 7, and was 0.54 eV off on average (8% of the insulator's calculated gap), mostly too low. That missed our marks, but beat predicting no change between like cases. Against 36 measured valence offsets at insulators, HSE06 was 0.73 eV off on average (36% of their size), mostly too low. That missed our marks, but beat predicting no change between like cases. HSE06's isotropic hyperfine couplings were a median of 22% from 9 measured ones. That missed our marks, but beat predicting no change between like cases."}], "members": [{"member": "50%: a vacancy of O, with amorphous InGaZnO₄", "note": "In HSE06 these two charges are never the lowest together. In HSE06's charge +3 the passivant has left the vacancy's neighbours, and bonds only to O199. The vacancy has itself moved or spread, so that charge's energies and levels include a rearrangement. In HSE06's charge +2 the passivant has left the vacancy's neighbours, and bonds only to O199. That charge's energies and levels are those of the open vacancy with the passivant beside it. This site's other passivants may count from the higher form, so their energies needn't compare with these. Bare: In HSE06's charge +2 the form given has rebonded, so that the defect left the site at which it was made, or spread into the glass. A level to a charge that stayed includes that rearrangement, which needn't be undone when the carrier returns. With the passivant: In HSE06 these atoms have left their sites in the clean stack, by up to 2.0 Å: in charge +3, O225. The energies and levels of such a charge include that rearrangement.", "HSE06": 1.87, "HISS": 2.37, "TASK": 0.32, "r²SCAN": 0.82}, {"member": "75%: a vacancy of O, with amorphous In₃GaZn₂O₈", "note": "In HSE06 these two charges are never the lowest together. In HSE06's charge +3 the passivant has left the vacancy's neighbours, and bonds only to O199. The vacancy has itself moved or spread, so that charge's energies and levels include a rearrangement. In HSE06's charge +2 the passivant has left the vacancy's neighbours, and bonds only to O205. That charge's energies and levels are those of the open vacancy with the passivant beside it. In HSE06's charge +1 the passivated vacancy has moved or spread, by the test that the bare one has. Such a charge's energies and levels include that rearrangement. This site's other passivants may count from the higher form, so their energies needn't compare with these. Bare: In HSE06's charge +2 the form given has rebonded, so that the defect left the site at which it was made, or spread into the glass. A level to a charge that stayed includes that rearrangement, which needn't be undone when the carrier returns. Bare: In r²SCAN charge +2 lies 0.25 eV lower, by its relaxation alone, once the defect has moved in another way, which isn't counted here. With the passivant: In HSE06 these atoms have left their sites in the clean stack, by up to 2.4 Å: in charge +3, O216; in charge +1, H271 and O199. The energies and levels of such a charge include that rearrangement. With the passivant: In charge +1 the atoms ended in different forms in HSE06 and r²SCAN, so part of their difference is one of structure.", "HSE06": 1.38, "HISS": 1.59, "TASK": 0.63, "r²SCAN": 0.41}], "agreement": {"margin": 0.05, "HISS against HSE06": {"on_each_member's_sign": {"agree": 2, "disagree": 0}, "on_each_pair's_order": {"agree": 1, "disagree": 0}, "mean_difference": 0.355, "mean_absolute_difference_as_percent_of_the_mean_size": 21.8, "mean_absolute_difference_in_changes_between_members_as_percent_of_their_mean_size": 59.2}, "TASK against HSE06": {"on_each_member's_sign": {"agree": 2, "disagree": 0}, "on_each_pair's_order": {"agree": 0, "disagree": 1}, "mean_difference": -1.15, "mean_absolute_difference_as_percent_of_the_mean_size": 70.8, "mean_absolute_difference_in_changes_between_members_as_percent_of_their_mean_size": 163.3}, "r²SCAN against HSE06": {"on_each_member's_sign": {"agree": 2, "disagree": 0}, "on_each_pair's_order": {"agree": 1, "disagree": 0}, "mean_difference": -1.01, "mean_absolute_difference_as_percent_of_the_mean_size": 62.2, "mean_absolute_difference_in_changes_between_members_as_percent_of_their_mean_size": 16.3}}}]}